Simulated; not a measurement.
{"material": "Nb₃Rh on Si(001)", "family": "metallic compounds on silicon and germanium", "design": {"semiconductor": "Si", "face": "(001)", "contact": "Nb3Rh"}, "name": "Nb₃Rh on Si(001)", "semiconductor": "Si", "semiconductor_face": "(001)", "contact": "Nb3Rh", "contact_structure": "relaxed from COD 1538197", "contact_space_group": "Pm-3n", "spin": "none, so any magnetic order is left out", "terminating_element": null, "segregated_element": null, "method": "Periodic cells of alternating semiconductor and contact, each with two interfaces and its own orientation of the contact, which takes the strain. The learned potential PET-MAD chose each cell's endings and arrangement. Our DFT code then relaxed all but the semiconductor's middle in r²SCAN (PAW, 480 eV). A barrier joins r²SCAN's Fermi level to the bulk's HSE06 band edges through the electrostatic potential in that middle, with spin–orbit coupling in the valence edge. It and the interface energy are means of the cell's two interfaces. The interface energy is against the bulk semiconductor and the strained contact, whose strain energy is the learned potential's, at the chemical potentials given, which are in the middle of any range that is left free, and against the pure element for any added atoms. That with no reservoir has each cell at the potentials that favour it least, of those that the two crystals allow. A relaxation has settled once its forces are under 0.12 eV/Å and the next step promises under 0.03 eV, or once they are under 0.35 eV/Å and two steps have gained under 0.03 eV.", "check_against_measurements": {"summary": "This method failed its comparison with measurements on such contacts. Against published barriers of 12 compound contacts on Si and Ge, half of them sputtered nitrides and most with one reading, it was 0.30 eV off (root mean square). The difference between two contacts was 0.36 eV off, which is worse than the 0.26 eV of predicting none, and had the right sign in only 7 of 18 pairs that differ by 0.2 eV or more. Three of the nitrides, including the worst miss, had an amorphous layer at the interface, which the calculation lacks, but it fails without them too. SiGe and interface energies are unchecked. So these values are this method's, and aren't known to be a real contact's.", "properties": {}}, "notes": ["every interface is clean and at 0 K; the search lets the outer 3 to 4 Å of each crystal mix, which for a reactive metal can take up most or all of the contact, as that may be only 11 Å thick", "the search is short and can miss the lowest arrangement, and the barriers have no image lowering or band bending", "the k-mesh is shifted to leave out the zone's centre, so states at a band's very edge aren't sampled; a negative barrier means that the Fermi level lies in the band, and its size is rough", "VASP supplied the band edges' small steps from the k-mesh to the true extrema, and the spin–orbit shift"], "caution": "Some of these results are doubtful; see the notes after them.", "electron_barrier_eV": 0.45, "hole_barrier_eV": 0.67, "hse06_band_gap_eV": 1.12, "interface_energy_J_per_m2": -0.25, "interface_energy_with_no_reservoir_J_per_m2": 0.04, "values_are": "means over the cells", "cells_without_a_result": 0, "barrier_standard_error_eV": 0.1, "barrier_standard_error_is": "from the 0.14 eV by which such a contact's cells usually scatter", "chemical_potentials_against_the_elements_eV": {"Si": 0.0, "Nb": -0.21, "Rh": -0.63}, "cells": [{"contact_face": "(210)", "contact_strains_percent": [5.7, -5.5], "area_angstrom2": 59.2, "formula": "Nb33Rh13Si68", "electron_barrier_eV": 0.54, "hole_barrier_eV": 0.58, "interface_energy_J_per_m2": -0.08, "rough_electron_barriers_at_the_semiconductors_upper_and_lower_faces_from_the_field_in_its_middle_eV": [0.45, 0.62], "depth_of_the_deepest_atom_whose_bonding_differs_from_the_bulks_angstrom": 5.5, "k_mesh": [6, 4, 1], "largest_force_eV_per_angstrom": 0.209, "relaxation_settled": true, "thickest_mixed_layer_angstrom": 2.8, "contact_atoms": 46, "contact_atoms_over_3.6_angstrom_from_the_semiconductors": 19, "structure_from_the_learned_potential": {"lattice_angstrom": [[3.846, 3.846, 0.0], [-7.693, 7.693, 0.0], [-0.275, 3.668, 34.657]], "species": ["Nb", "Nb", "Rh", "Nb", "Nb", "Nb", "Nb", "Rh", "Si", "Nb", "Nb", "Si", "Rh", "Nb", "Nb", "Si", "Si", "Rh", "Si", "Si", "Si", "Si", "Si", "Si", "Si", "Si", "Si", "Si", "Si", "Si", "Si", "Si", "Si", "Si", "Si", "Si", "Si", "Si", "Si", "Si", "Si", "Si", "Si", "Si", "Si", "Si", "Si", "Si", "Si", "Si", "Si", "Si", "Si", "Si", "Si", "Si", "Si", "Si", "Si", "Si", "Si", "Si", "Si", "Si", "Si", "Si", "Si", "Si", "Si", "Si", "Si", "Si", "Si", "Si", "Si", "Si", "Nb", "Rh", "Si", "Si", "Si", "Si", "Nb", "Nb", "Rh", "Si", "Nb", "Nb", "Si", "Rh", "Nb", "Nb", "Nb", "Nb", "Rh", "Nb", "Nb", "Rh", "Nb", "Nb", "Nb", "Nb", "Rh", "Nb", "Nb", "Rh", "Nb", "Nb", "Nb", "Nb", "Rh", "Nb", "Nb", "Rh"], "cartesian_positions_angstrom": [[-2.007, 1.983, -15.246], [-2.304, 7.884, -14.651], [0.675, 3.083, -14.606], [-1.364, 5.056, -14.568], [-5.122, 8.905, -14.491], [-4.18, 5.944, -14.467], [-0.462, 0.433, -14.012], [0.267, 7.269, -13.494], [0.775, 4.876, -13.014], [-6.467, 6.64, -12.719], [-1.065, 2.895, -12.376], [-1.492, 8.308, -12.224], [-3.822, 7.851, -12.162], [1.715, 1.939, -12.058], [-1.662, 5.711, -11.827], [3.453, 4.196, -11.334], [-3.324, 3.801, -11.125], [1.106, 4.425, -10.812], [-4.21, 6.08, -10.714], [-3.785, 9.463, -10.381], [0.033, 2.418, -9.996], [-0.119, 6.04, -9.65], [-5.769, 5.794, -8.928], [-5.665, 9.605, -8.892], [-2.248, 5.794, -8.894], [-1.832, 1.848, -8.707], [-1.954, 7.715, -7.54], [-5.764, 7.68, -7.525], [-1.979, 3.881, -7.49], [1.997, 3.772, -7.413], [0.058, -0.008, -6.091], [-0.005, 3.852, -6.143], [-0.042, 7.686, -6.127], [-3.854, 7.705, -6.139], [0.0, 1.923, -4.76], [0.0, 5.77, -4.76], [-3.846, 5.77, -4.76], [-3.846, 9.616, -4.76], [-5.77, 5.77, -3.4], [1.923, 1.923, -3.4], [-1.923, 1.923, -3.4], [-1.923, 5.77, -3.4], [-5.77, 7.693, -2.04], [1.923, 3.846, -2.04], [-1.923, 3.846, -2.04], [-1.923, 7.693, -2.04], [0.0, 7.693, -0.68], [-3.846, 7.693, -0.68], [0.0, 0.0, -0.68], [0.0, 3.846, -0.68], [-3.846, 5.77, 0.68], [-3.846, 9.616, 0.68], [0.0, 1.923, 0.68], [0.0, 5.77, 0.68], [-1.923, 1.923, 2.04], [-1.923, 5.77, 2.04], [-1.923, 9.616, 2.04], [-5.77, 9.616, 2.04], [-1.923, 3.846, 3.4], [-1.923, 7.693, 3.4], [-5.77, 7.693, 3.4], [1.923, 3.846, 3.4], [0.0, 0.0, 4.76], [0.0, 3.846, 4.76], [-3.846, 3.846, 4.76], [-3.846, 7.693, 4.76], [-0.073, 1.943, 6.167], [0.183, 5.755, 6.042], [-3.744, 5.748, 6.172], [-3.878, 9.634, 6.167], [-1.712, 4.67, 7.066], [1.81, 2.781, 7.234], [-5.828, 6.054, 7.564], [1.947, 5.25, 7.588], [-0.367, 6.386, 8.313], [-2.351, 7.732, 8.539], [-3.622, 5.032, 8.813], [-4.306, 9.439, 8.756], [-6.245, 7.894, 8.966], [1.689, 3.395, 9.556], [-1.136, 4.331, 9.554], [-4.019, 7.304, 10.091], [1.255, 5.924, 10.217], [-2.204, 9.509, 10.702], [-4.078, 11.572, 10.716], [-0.044, 2.38, 10.708], [-1.497, 6.693, 10.866], [-5.449, 9.024, 11.366], [-3.392, 4.708, 11.425], [-0.929, 4.192, 12.004], [-3.936, 7.304, 12.658], [1.556, 3.588, 12.974], [-3.151, 10.335, 13.083], [0.684, 6.402, 13.067], [-1.256, 8.412, 13.168], [-0.329, 1.61, 13.194], [-2.371, 5.723, 13.754], [-5.477, 8.778, 14.284], [-0.832, 4.14, 14.899], [-3.957, 11.063, 15.388], [-2.955, 8.206, 15.447], [-4.896, 6.28, 15.468], [1.843, 5.268, 15.445], [-0.039, 7.195, 15.46], [0.728, 2.592, 15.988], [-2.357, 5.663, 16.587], [-5.445, 8.759, 17.229], [-0.812, 7.97, 17.73], [0.188, 5.057, 17.773], [-1.734, 3.12, 17.749], [-2.762, 9.878, 17.743], [3.027, 4.082, 17.83], [-3.885, 7.204, 18.299], [0.735, 2.562, 18.984]]}, "structure_relaxed_in_r2scan": {"lattice_angstrom": [[3.846, 3.846, 0.0], [-7.693, 7.693, 0.0], [-0.243, 3.623, 34.686]], "species": ["Nb", "Nb", "Rh", "Nb", "Nb", "Nb", "Nb", "Rh", "Si", "Nb", "Nb", "Si", "Rh", "Nb", "Nb", "Si", "Si", "Rh", "Si", "Si", "Si", "Si", "Si", "Si", "Si", "Si", "Si", "Si", "Si", "Si", "Si", "Si", "Si", "Si", "Si", "Si", "Si", "Si", "Si", "Si", "Si", "Si", "Si", "Si", "Si", "Si", "Si", "Si", "Si", "Si", "Si", "Si", "Si", "Si", "Si", "Si", "Si", "Si", "Si", "Si", "Si", "Si", "Si", "Si", "Si", "Si", "Si", "Si", "Si", "Si", "Si", "Si", "Si", "Si", "Si", "Si", "Nb", "Rh", "Si", "Si", "Si", "Si", "Nb", "Nb", "Rh", "Si", "Nb", "Nb", "Si", "Rh", "Nb", "Nb", "Nb", "Nb", "Rh", "Nb", "Nb", "Rh", "Nb", "Nb", "Nb", "Nb", "Rh", "Nb", "Nb", "Rh", "Nb", "Nb", "Nb", "Nb", "Rh", "Nb", "Nb", "Rh"], "cartesian_positions_angstrom": [[-1.99, 2.064, -15.243], [-2.355, 7.977, -14.609], [0.668, 3.161, -14.631], [-1.374, 5.157, -14.546], [-5.129, 9.0, -14.46], [-4.202, 6.008, -14.458], [-0.456, 0.5, -13.948], [0.27, 7.337, -13.516], [0.772, 4.929, -13.008], [-6.461, 6.703, -12.585], [-1.052, 2.969, -12.392], [-1.506, 8.31, -12.193], [-3.852, 7.863, -12.189], [1.679, 1.963, -11.98], [-1.714, 5.724, -11.799], [3.388, 4.27, -11.277], [-3.334, 3.759, -11.121], [1.047, 4.573, -10.781], [-4.234, 6.089, -10.714], [-3.775, 9.455, -10.385], [0.067, 2.557, -9.984], [-0.127, 6.143, -9.517], [-5.772, 5.763, -8.912], [-5.651, 9.61, -8.891], [-2.267, 5.791, -8.887], [-1.768, 1.815, -8.74], [-1.963, 7.699, -7.512], [-5.765, 7.673, -7.535], [-1.999, 3.853, -7.504], [2.018, 3.769, -7.408], [0.066, -0.01, -6.082], [-0.012, 3.85, -6.157], [-0.045, 7.684, -6.118], [-3.864, 7.707, -6.131], [0.0, 1.923, -4.76], [0.0, 5.77, -4.76], [-3.846, 5.77, -4.76], [-3.846, 9.616, -4.76], [-5.77, 5.77, -3.4], [1.923, 1.923, -3.4], [-1.923, 1.923, -3.4], [-1.923, 5.77, -3.4], [-5.77, 7.693, -2.04], [1.923, 3.846, -2.04], [-1.923, 3.846, -2.04], [-1.923, 7.693, -2.04], [0.0, 7.693, -0.68], [-3.846, 7.693, -0.68], [0.0, 0.0, -0.68], [0.0, 3.846, -0.68], [-3.846, 5.77, 0.68], [-3.846, 9.616, 0.68], [0.0, 1.923, 0.68], [0.0, 5.77, 0.68], [-1.923, 1.923, 2.04], [-1.923, 5.77, 2.04], [-1.923, 9.616, 2.04], [-5.77, 9.616, 2.04], [-1.923, 3.846, 3.4], [-1.923, 7.693, 3.4], [-5.77, 7.693, 3.4], [1.923, 3.846, 3.4], [0.0, 0.0, 4.76], [0.0, 3.846, 4.76], [-3.846, 3.846, 4.76], [-3.846, 7.693, 4.76], [-0.088, 1.937, 6.168], [0.076, 5.75, 6.039], [-3.759, 5.743, 6.188], [-3.898, 9.633, 6.138], [-1.757, 4.596, 7.126], [1.806, 2.785, 7.22], [-5.839, 6.117, 7.525], [1.874, 5.251, 7.549], [-0.412, 6.372, 8.339], [-2.355, 7.797, 8.59], [-3.694, 5.04, 8.854], [-4.288, 9.42, 8.693], [-6.22, 7.862, 9.014], [1.792, 3.473, 9.53], [-1.212, 4.405, 9.609], [-4.029, 7.368, 10.13], [1.277, 5.995, 10.233], [-2.215, 9.557, 10.742], [-4.058, 11.696, 10.814], [-0.026, 2.511, 10.675], [-1.548, 6.73, 10.924], [-5.428, 9.15, 11.349], [-3.439, 4.754, 11.448], [-0.988, 4.207, 12.059], [-3.948, 7.376, 12.68], [1.559, 3.663, 13.038], [-3.157, 10.385, 13.122], [0.669, 6.457, 13.069], [-1.25, 8.484, 13.244], [-0.308, 1.682, 13.181], [-2.372, 5.799, 13.795], [-5.465, 8.856, 14.318], [-0.836, 4.193, 14.902], [-3.945, 11.133, 15.434], [-2.961, 8.235, 15.509], [-4.908, 6.321, 15.503], [1.851, 5.32, 15.467], [-0.041, 7.236, 15.493], [0.726, 2.648, 16.031], [-2.364, 5.69, 16.63], [-5.44, 8.815, 17.267], [-0.804, 8.022, 17.777], [0.18, 5.087, 17.8], [-1.739, 3.15, 17.777], [-2.767, 9.92, 17.785], [3.028, 4.135, 17.874], [-3.882, 7.233, 18.365], [0.763, 2.622, 19.048]]}}, {"contact_face": "(100)", "contact_strains_percent": [5.7, 5.7], "area_angstrom2": 59.2, "formula": "Nb30Rh15Si71", "electron_barrier_eV": 0.36, "hole_barrier_eV": 0.76, "interface_energy_J_per_m2": -0.43, "rough_electron_barriers_at_the_semiconductors_upper_and_lower_faces_from_the_field_in_its_middle_eV": [0.43, 0.29], "depth_of_the_deepest_atom_whose_bonding_differs_from_the_bulks_angstrom": 4.3, "k_mesh": [4, 4, 1], "largest_force_eV_per_angstrom": 0.025, "relaxation_settled": true, "thickest_mixed_layer_angstrom": 3.6, "contact_atoms": 45, "contact_atoms_over_3.6_angstrom_from_the_semiconductors": 16, "structure_from_the_learned_potential": {"lattice_angstrom": [[7.693, 0.0, 0.0], [0.0, 7.693, 0.0], [-3.822, 2.251, 35.509]], "species": ["Nb", "Rh", "Nb", "Rh", "Nb", "Nb", "Nb", "Si", "Nb", "Si", "Rh", "Nb", "Nb", "Rh", "Si", "Si", "Si", "Si", "Si", "Rh", "Si", "Rh", "Si", "Si", "Si", "Si", "Si", "Si", "Si", "Si", "Si", "Si", "Si", "Si", "Si", "Si", "Si", "Si", "Si", "Si", "Si", "Si", "Si", "Si", "Si", "Si", "Si", "Si", "Si", "Si", "Si", "Si", "Si", "Si", "Si", "Si", "Si", "Si", "Si", "Si", "Si", "Si", "Si", "Si", "Si", "Si", "Si", "Si", "Si", "Si", "Si", "Si", "Si", "Si", "Si", "Si", "Si", "Si", "Rh", "Si", "Si", "Si", "Si", "Si", "Rh", "Nb", "Rh", "Nb", "Si", "Si", "Nb", "Nb", "Nb", "Nb", "Nb", "Rh", "Rh", "Nb", "Nb", "Nb", "Rh", "Rh", "Nb", "Nb", "Nb", "Nb", "Nb", "Nb", "Rh", "Rh", "Nb", "Nb", "Nb", "Nb", "Nb", "Nb"], "cartesian_positions_angstrom": [[1.904, 0.497, -14.432], [5.474, 1.672, -14.322], [0.278, 2.632, -14.22], [1.384, 5.464, -14.15], [6.202, 4.599, -14.075], [4.253, 6.578, -13.961], [7.256, 7.473, -12.674], [3.627, 1.473, -12.9], [3.429, 4.137, -12.514], [0.585, 4.428, -12.184], [1.447, 1.993, -11.897], [6.002, 2.457, -11.726], [2.27, 6.817, -11.693], [5.978, 5.339, -11.367], [4.89, 7.603, -11.459], [3.61, 2.187, -10.557], [3.885, 5.455, -10.209], [7.62, 1.121, -10.228], [7.702, 6.519, -10.213], [1.994, 3.976, -9.99], [7.252, 3.806, -9.93], [3.611, 7.851, -9.282], [5.559, 1.869, -9.03], [1.76, 1.815, -8.903], [1.852, 6.073, -8.858], [5.77, 5.659, -8.834], [5.78, 7.67, -7.585], [5.75, 3.719, -7.514], [1.898, 3.887, -7.53], [1.984, 0.095, -7.299], [3.816, 3.844, -6.149], [3.943, 0.002, -6.069], [-0.016, 3.836, -6.15], [-0.029, 0.015, -6.122], [3.846, 5.77, -4.76], [3.846, 1.923, -4.76], [0.0, 5.77, -4.76], [0.0, 1.923, -4.76], [5.77, 1.923, -3.4], [5.77, 5.77, -3.4], [1.923, 1.923, -3.4], [1.923, 5.77, -3.4], [5.77, 3.846, -2.04], [5.77, 7.693, -2.04], [1.923, 3.846, -2.04], [1.923, 7.693, -2.04], [0.0, 0.0, -0.68], [0.0, 3.846, -0.68], [3.846, 0.0, -0.68], [3.846, 3.846, -0.68], [0.0, 1.923, 0.68], [0.0, 5.77, 0.68], [3.846, 1.923, 0.68], [3.846, 5.77, 0.68], [1.923, 5.77, 2.04], [1.923, 1.923, 2.04], [5.77, 5.77, 2.04], [5.77, 1.923, 2.04], [1.923, 7.693, 3.4], [1.923, 3.846, 3.4], [5.77, 7.693, 3.4], [5.77, 3.846, 3.4], [3.846, 3.846, 4.76], [3.846, 0.0, 4.76], [0.0, 3.846, 4.76], [0.0, 0.0, 4.76], [3.885, 5.772, 6.1], [3.791, 1.914, 6.135], [7.685, 5.773, 6.158], [7.713, 1.918, 6.092], [5.766, 1.87, 7.394], [1.985, 5.863, 7.435], [5.742, 5.709, 7.544], [1.883, 2.002, 7.558], [2.005, 4.006, 8.827], [5.851, 3.704, 8.847], [5.636, 7.652, 8.888], [1.872, -0.008, 8.935], [7.598, 1.448, 9.059], [3.797, 0.854, 10.083], [0.041, 4.647, 10.09], [3.924, 3.265, 10.152], [7.541, 7.017, 10.253], [1.177, 1.95, 11.088], [2.042, 4.166, 11.339], [6.266, 2.847, 11.466], [5.358, 7.473, 11.514], [2.27, 7.017, 11.613], [4.399, 5.058, 11.979], [7.572, 0.498, 12.385], [3.484, 1.973, 12.517], [7.172, 5.491, 12.522], [0.451, 2.9, 13.777], [2.402, 4.854, 13.956], [4.183, 6.828, 14.0], [5.233, 3.917, 13.975], [1.435, 0.001, 14.074], [5.933, 1.132, 14.158], [3.209, 2.012, 15.16], [7.214, 5.763, 15.145], [5.191, 0.03, 16.456], [1.339, 3.897, 16.375], [4.256, 4.88, 16.42], [0.392, 1.054, 16.445], [2.294, 6.801, 16.484], [6.214, 3.001, 16.419], [3.318, 1.988, 17.653], [7.109, 5.832, 17.704], [1.342, 0.055, 18.967], [5.191, 3.952, 18.837], [6.24, 0.935, 18.886], [2.276, 4.903, 18.842], [4.254, 6.797, 18.917], [0.374, 2.938, 18.886], [3.186, 1.907, 20.161], [7.215, 5.883, 20.302]]}, "structure_relaxed_in_r2scan": {"lattice_angstrom": [[7.693, 0.0, 0.0], [0.0, 7.693, 0.0], [-3.841, 2.141, 35.586]], "species": ["Nb", "Rh", "Nb", "Rh", "Nb", "Nb", "Nb", "Si", "Nb", "Si", "Rh", "Nb", "Nb", "Rh", "Si", "Si", "Si", "Si", "Si", "Rh", "Si", "Rh", "Si", "Si", "Si", "Si", "Si", "Si", "Si", "Si", "Si", "Si", "Si", "Si", "Si", "Si", "Si", "Si", "Si", "Si", "Si", "Si", "Si", "Si", "Si", "Si", "Si", "Si", "Si", "Si", "Si", "Si", "Si", "Si", "Si", "Si", "Si", "Si", "Si", "Si", "Si", "Si", "Si", "Si", "Si", "Si", "Si", "Si", "Si", "Si", "Si", "Si", "Si", "Si", "Si", "Si", "Si", "Si", "Rh", "Si", "Si", "Si", "Si", "Si", "Rh", "Nb", "Rh", "Nb", "Si", "Si", "Nb", "Nb", "Nb", "Nb", "Nb", "Rh", "Rh", "Nb", "Nb", "Nb", "Rh", "Rh", "Nb", "Nb", "Nb", "Nb", "Nb", "Nb", "Rh", "Rh", "Nb", "Nb", "Nb", "Nb", "Nb", "Nb"], "cartesian_positions_angstrom": [[1.896, 0.54, -14.429], [5.452, 1.73, -14.366], [0.235, 2.676, -14.306], [1.357, 5.554, -14.237], [6.222, 4.672, -14.117], [4.212, 6.636, -13.968], [7.304, 7.501, -12.678], [3.652, 1.562, -12.895], [3.433, 4.256, -12.509], [0.621, 4.519, -12.24], [1.45, 2.106, -12.03], [5.968, 2.449, -11.722], [2.356, 6.848, -11.759], [6.016, 5.398, -11.351], [4.912, 7.661, -11.488], [3.581, 2.285, -10.562], [3.9, 5.471, -10.182], [7.716, 1.179, -10.322], [7.781, 6.549, -10.251], [1.961, 3.99, -9.964], [7.25, 3.847, -9.99], [3.65, 7.912, -9.334], [5.565, 1.882, -9.113], [1.785, 1.825, -8.866], [1.884, 6.083, -8.848], [5.815, 5.645, -8.848], [5.757, 7.667, -7.628], [5.771, 3.7, -7.538], [1.913, 3.873, -7.516], [1.977, 0.085, -7.289], [3.84, 3.839, -6.156], [3.947, -0.001, -6.08], [-0.008, 3.836, -6.155], [-0.058, 0.019, -6.13], [3.846, 5.77, -4.76], [3.846, 1.923, -4.76], [0.0, 5.77, -4.76], [0.0, 1.923, -4.76], [5.77, 1.923, -3.4], [5.77, 5.77, -3.4], [1.923, 1.923, -3.4], [1.923, 5.77, -3.4], [5.77, 3.846, -2.04], [5.77, 7.693, -2.04], [1.923, 3.846, -2.04], [1.923, 7.693, -2.04], [0.0, 0.0, -0.68], [0.0, 3.846, -0.68], [3.846, 0.0, -0.68], [3.846, 3.846, -0.68], [0.0, 1.923, 0.68], [0.0, 5.77, 0.68], [3.846, 1.923, 0.68], [3.846, 5.77, 0.68], [1.923, 5.77, 2.04], [1.923, 1.923, 2.04], [5.77, 5.77, 2.04], [5.77, 1.923, 2.04], [1.923, 7.693, 3.4], [1.923, 3.846, 3.4], [5.77, 7.693, 3.4], [5.77, 3.846, 3.4], [3.846, 3.846, 4.76], [3.846, 0.0, 4.76], [0.0, 3.846, 4.76], [0.0, 0.0, 4.76], [3.892, 5.775, 6.105], [3.79, 1.905, 6.16], [7.683, 5.774, 6.168], [7.727, 1.927, 6.083], [5.804, 1.842, 7.392], [1.989, 5.847, 7.445], [5.741, 5.71, 7.572], [1.855, 1.982, 7.594], [2.019, 3.998, 8.84], [5.839, 3.67, 8.844], [5.654, 7.653, 8.919], [1.868, -0.058, 8.976], [7.63, 1.368, 9.155], [3.817, 0.766, 10.126], [0.043, 4.543, 10.078], [3.911, 3.199, 10.142], [7.539, 6.938, 10.3], [1.132, 1.918, 11.196], [2.075, 4.12, 11.357], [6.245, 2.77, 11.472], [5.336, 7.385, 11.621], [2.245, 6.997, 11.641], [4.378, 4.994, 11.998], [7.556, 0.371, 12.493], [3.497, 1.96, 12.506], [7.135, 5.355, 12.476], [0.377, 2.889, 13.784], [2.372, 4.804, 13.972], [4.158, 6.811, 14.045], [5.172, 3.904, 14.045], [1.507, 0.006, 14.13], [5.855, 1.175, 14.154], [3.173, 1.99, 15.21], [7.183, 5.784, 15.129], [5.172, 0.021, 16.487], [1.354, 3.863, 16.364], [4.321, 4.878, 16.431], [0.383, 1.022, 16.477], [2.294, 6.742, 16.531], [6.278, 3.003, 16.46], [3.299, 1.964, 17.691], [7.144, 5.804, 17.738], [1.363, 0.027, 19.051], [5.178, 3.886, 18.868], [6.282, 0.884, 18.911], [2.248, 4.903, 18.841], [4.306, 6.717, 18.953], [0.371, 2.895, 18.93], [3.142, 1.869, 20.18], [7.218, 5.823, 20.376]]}}], "notes_on_the_results": {"notes": ["in all of its cells the two crystals have mixed, so the interface isn't abrupt: the barrier there is that of the mixed layer found, and not of the contact's own crystal and face, and the interface energy includes the heat of that reaction, as far as this thin cell and short search let it go", "the search could add or remove atoms at the chemical potentials given, as if from a reservoir, and the interface energy includes what that gained; had the two crystals been their only source, with pure elements left over, the same cells would give 0.04 J/m², or less if those elements reacted in turn"]}, "run_times": ["structure search with the learned potential PET-MAD, 2 runs (114 to 116 atoms): 762 to 786 s each on 16 vCPUs (AMD EPYC).", "r²SCAN relaxation in our DFT code, 2 runs (114 to 116 atoms): 159 to 278 s each on 16 vCPUs (AMD EPYC).", "r²SCAN single point in our DFT code (114 atoms): 445 s on 16 vCPUs (AMD EPYC).", "r²SCAN single point in our DFT code (116 atoms): 84 s on 16 vCPUs (AMD EPYC)."]}